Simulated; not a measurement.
{"formula": "Ba2SrRuO6", "space_group": "I4/m", "property": "band gap", "method": {"name": "HSE06, without phonons or spin–orbit coupling", "program": "dft", "known_error": "In our one test on a magnet of a 4d or 5d metal HSE06's gap was about 2 eV wider than the measured one, and in 44 magnetic insulators of 3d metals it missed by 0.7 eV on average."}, "notes": ["Coordinates of k are in the reciprocal axes of the conventional cell.", "The remaining notes are on the crystal's structure and ground state.", "Without a U, r²SCAN can turn an insulating oxide or halide with moments into a metal.", "r²SCAN can give a metal moments that are too large, or that the real one lacks, and can choose the wrong order."], "caution": "Some of these results are doubtful; see the notes after them.", "values": {"band_gap_eV": 0.6, "gap_type": "direct", "valence_top_at": "zone-boundary point k = (0, 0, 1)", "conduction_bottom_at": "zone-boundary point k = (0, 0, 1)", "least_direct_gap_eV": 0.6}, "structure": {"cell": {"a": 5.974, "c": 8.695}, "sites": [["Ba", "4d", 0, 0.5, 0.25], ["Sr", "2a", 0, 0, 0], ["Ru", "2b", 0, 0, 0.5], ["O", "4e", 0, 0, 0.276], ["O", "8h", 0.2307, 0.3293, 0]], "relaxed_in": "r²SCAN", "starting_structure": "a guess, made by putting other elements into another crystal's structure, and relaxing or resizing it with learned potentials"}, "ground_state": {"method": "r²SCAN", "program": "dft", "energy_above_hull_meV_per_atom": 2, "band_gap_eV": 0.0, "magnetic_order": "ferromagnetic", "kind_of_order_is_decided_in_this_method": false}, "notes_on_the_results": {"notes": ["Both edges belong to the majority spin.", "HSE06 can hold up moments and open a false gap in a compound of a 4d or 5d metal that is really a metal, as many ruthenates and molybdates are.", "The structure was relaxed as a metal's, since r²SCAN leaves it no gap.", "The remaining notes are on the crystal's structure and ground state.", "The magnetic order is undecided, since the lowest states are too close to rank with confidence.", "The Ru ions lie on a symmetry axis and, by a rough count from the net moment, may have their d level partly filled. Uniform strains that split it led to no clearly lower state, but no run started from a Jahn–Teller distortion that alternates from ion to ion. So r²SCAN could have missed a gap that needs such a distortion, or an order of the orbitals or charges.", "The ground state leaves out spin–orbit coupling, which is strong on Ru, and can change or remove the moments, and with them the order and any gap."]}, "run_times": {"this_property": ["HSE06 single point with band energies, 2 runs (10 atoms, 5×5×5 k-mesh, spin-polarised): 63 s (bands at 3 k-points) and 67 s (bands at 10 k-points) on 16 vCPUs (AMD EPYC).", "PBEsol+U single point, 6 runs (10 atoms, 16 k-points, spin-polarised): 4 to 7 s each on 4 vCPUs (AMD EPYC), summing to 37 s.", "PBEsol+U search for the lowest filling of the orbitals (10 atoms, 16 k-points, spin-polarised, light settings): 23 s on 4 vCPUs (AMD EPYC).", "HSE06 single point with band energies (10 atoms, 5×5×5 k-mesh, bands at 10 k-points, spin-polarised): 4.4 min on 16 vCPUs (AMD EPYC).", "Together these used 1.8 vCPU-hours."]}}